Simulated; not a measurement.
{"formula": "HgZnCoF6", "space_group": "P-31c", "property": "effective masses", "method": {"name": "r²SCAN+U without spin–orbit coupling or phonons, as the bare bands' conductivity masses, averaged over each edge's carriers at 300 K", "program": "The DFT code and BoltzTraP2 26.3.1"}, "notes": ["A carrier's mass is the harmonic mean over directions.", "The distance to the next band is the least at one k-point, among the states within 0.1 eV of the edge.", "The masses are averaged over magnetic domains.", "The moments are held in their order, which a real crystal may have lost at 300 K. Another order, even of nearly the same energy, can halve or double a heavy mass.", "These masses can depend strongly on the U, and with the same U two codes differed by a quarter in one of our tests. Real carriers in such a crystal may hop as small polarons, which are left out.", "The remaining notes are on the crystal's structure and ground state.", "In our tests on five chlorides and bromides, the gap in r²SCAN with a U was up to 1.5 eV too narrow. We have tested no fluoride, whose gap may be several eV too narrow.", "r²SCAN+U can choose the wrong magnetic order, or give one to a crystal that really has none."], "caution": "Some of these results are doubtful; see the notes after them.", "structure": {"cell": {"a": 5.346, "c": 9.62}, "sites": [["Hg", "2b", 0, 0, 0], ["Zn", "2c", "1/3", "2/3", 0.25], ["Co", "2d", "2/3", "1/3", 0.25], ["F", "12i", -0.0017, 0.3549, 0.6383]], "relaxed_in": "r²SCAN+U (U = 2.3 eV on Co)", "starting_structure": "a calculated one from the Alexandria database"}, "values": {"electron_mass_mₑ": 0.49, "electron_masses_by_direction_mₑ": {"in the ab plane": 0.48, "along c": 0.49}, "electron_density_of_states_mass_mₑ": 0.48, "effective_density_of_conduction_states_at_300_K_per_cm3": 8.4e+18, "distance_to_the_next_conduction_band_of_its_spin_eV": 1.33, "hole_mass_mₑ": 20, "hole_masses_by_direction_mₑ": {"in the ab plane": 20, "along c": 18}, "hole_density_of_states_mass_mₑ": 12, "effective_density_of_valence_states_at_300_K_per_cm3": 1e+21, "distance_to_the_next_valence_band_of_its_spin_eV": 0.0}, "ground_state": {"method": "r²SCAN+U", "program": "dft", "energy_above_hull_meV_per_atom": 26, "magnetic_order": "antiferromagnetic", "kind_of_order_is_decided_in_this_method": false}, "notes_on_the_results": {"notes": ["The magnetic cell is twice as large as the crystal's primitive cell. That folds the bands, so the next band can be the same one, brought from another wavevector.", "The remaining notes are on the crystal's structure and ground state.", "The magnetic order is undecided, since the lowest states are too close to rank with confidence."], "on_the_method": {"known_error": "We have no test on magnets or on bands as narrow as its holes', whose masses depend strongly on the functional and the U, and whose real carriers often hop as small polarons."}}, "run_times": {"this_property": ["r²SCAN+U single point with band energies, 8 runs (36 atoms, 96 k-points, spin-polarised): from 40 s (bands at 5 k-points) to 6.1 min (bands at 160 k-points) on 16 vCPUs (Intel Xeon), summing to 21 min.", "BoltzTraP2, band interpolation and Boltzmann transport (36 atoms, 10 bands, 300 irreducible k-points): 14 s on 4 vCPUs (AMD EPYC).", "Together these used 5.7 vCPU-hours."]}}